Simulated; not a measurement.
{"formula": "Cu2ZnSiTe4", "space_group": "I-42m", "property": "point defect", "of": {"defect": "F on Te's site"}, "method": {"name": "HSE06 supercell at one k-point, with the atoms relaxed from where r²SCAN+rVV10 left them after a search in PBEsol, and corrected for its size, with r²SCAN+rVV10's changes of energy in a larger supercell of 128 atoms", "program": "VASP 6.6.1, with our DFT code for the band gap and the permittivities, and pydefect 0.10.1 for the correction", "known_error": "Twenty donors' levels were 0.13 eV from measured ones on average, but the eight deeper than 0.1 eV were 0.3 off and the worst 1.2; those tests had no larger supercell and no relaxation in the hybrid."}, "notes": ["Charges from +1 to −1 were calculated, in a supercell of 48 atoms whose images lie 11.1 Å apart. There, at one mean-value k-point, away from Γ, VASP relaxed eleven defect structures with PBEsol, and then, with r²SCAN+rVV10, the best at each charge that the defect held. A relaxation stops, often at its first step in the second functional, once it is predicted to gain under 4 meV more in the first or 8 meV in the second, and that gain is counted. One that runs out of steps may have up to 50 meV left. The size correction (after Kumagai and Oba) uses a static permittivity of 12.6 to 12.7 by axis.", "Only the nearest neighbours are listed, so longer bonds may be left out.", "The remaining notes are on the crystal's structure and ground state.", "r²SCAN+rVV10 puts Cu's and Ag's filled d levels too high, so such a compound's gap is typically 0.6 to 1.1 eV too narrow, and can close.", "With spin–orbit coupling a gap in r²SCAN+rVV10 is usually too narrow, so it needn't be nearer the real one than the gap without."], "caution": "Some of these results are doubtful; see the notes after them.", "structure": {"cell": {"a": 5.947, "c": 11.842}, "sites": [["Cu", "4d", 0, 0.5, 0.25], ["Zn", "2a", 0, 0, 0], ["Si", "2b", 0, 0, 0.5], ["Te", "8i", 0.2422, 0.2422, 0.3703]], "relaxed_in": "r²SCAN+rVV10", "starting_structure": "a calculated one from the Materials Project"}, "values": {"host_band_gap_eV": 1.14, "stable_charges": [1, -1], "further_charges_may_be_stable": true, "transition_levels": [{"charges": "+1/-1", "above_valence_band_eV": 1.06, "below_conduction_band_eV": 0.08}]}, "ground_state": {"method": "r²SCAN+rVV10", "program": "our DFT code", "energy_above_hull_meV_per_atom": 11, "magnetic_order": "none"}, "notes_on_the_results": {"notes": ["VASP then relaxed the perfect cell and three of the defect's structures in HSE06, on the same lattice but without dispersion forces. The perfect cell's atoms moved by up to 0.03 Å, which gained 0.09 eV, and the defect's structures were given the same moves beforehand. The valence-band top is the perfect cell's highest level, moved by r²SCAN's step from its k-point to the true top. The gap of 1.14 eV is HSE06's by our DFT code on r²SCAN's structure, plus the 0.11 eV by which relaxing widened it at the cell's k-point. These values leave out spin–orbit coupling, which narrows the ground state's gap by 0.17 eV.", "With r²SCAN+rVV10, VASP also relaxed the states that are stable or nearly so in a larger supercell, of 128 atoms whose images lie 16.8 Å apart, and corrected them likewise. That changed their energies by −0.01 eV at +1, +0.02 eV at 0 and +0.02 eV at −1. HSE06 wasn't run in that cell, and its energies at those charges are given the same changes.", "As the Fermi level rises through the gap, the defect's charge goes from +1 to −1. (+1/−1) lies 1.06 eV above the valence-band top and 0.08 eV below the conduction-band bottom. It takes more than one electron at once, but there the charge 0 lies 0.07 eV higher by a hydrogen-like estimate, so near that a negative U isn't shown.", "Counting from the valence-band top, the study from r²SCAN+rVV10's energies, in HSE06's gap of 1.03 eV on r²SCAN's structure, has (+1/−1) at 0.87 eV.", "At a charge of +1, it has 1 Si at 1.60 Å, where Te had 1 Si at 2.53 Å, 2 Cu at 2.55 Å and 1 Zn at 2.66 Å (of which 2 Cu are now 3.58 to 3.61 Å away and 1 Zn is now 3.69 Å away), and lies 1.0 Å off the site. At a charge of −1, it has 1 Zn at 1.92 Å and 1 Cu at 2.09 Å, where Te had 1 Si at 2.53 Å, 2 Cu at 2.55 Å and 1 Zn at 2.66 Å (of which 1 Cu is now 3.28 Å away and 1 Si is now 3.02 Å away), and lies 1.0 Å off the site.", "The defect's own relaxation in HSE06 gained 0.01 eV at +1, 0.02 eV at 0 and 0.02 eV at −1.", "The level (+1/−1) lies so near the conduction-band bottom that the charge −1 may not be stable."]}, "run_times": {"this_property": ["Our DFT code, r²SCAN single point, 2 runs (8 atoms): 11 s (200 k-points) and 14 s (75 k-points) on 4 vCPUs (Intel Xeon).", "Our DFT code, r²SCAN single point with band energies, 3 runs (8 atoms): from 9 s (5×5×5 k-mesh, bands at 4 k-points) to 24 s (147 k-points, bands at 70 k-points) on 4 vCPUs (Intel Xeon 6975P-C), summing to 44 s.", "Our DFT code, HSE06 single point with band energies (8 atoms, 75 k-points, bands at 3 k-points): 61 s on 16 vCPUs (AMD EPYC).", "Our DFT code, r²SCAN DFPT Γ-point phonons, permittivity and Born charges with their ground state (8 atoms, 200 k-points, further k-points of its own for the field's response): 5.5 min on 4 vCPUs (Intel Xeon Platinum 8488C).", "pydefect, finite-size charge corrections, 14 runs: 2 to 3 s each on 4 vCPUs, summing to 32 s.", "Its runs, timed or not, include those on the perfect crystal, and the semilocal search for the defect's structures."]}}